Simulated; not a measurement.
{"title": "A matched pair for the selective deposition of Ru: Ru(EtCp)₂, with PhPO₃H₂ as the inhibitor, on Ru(0001) and on SiOCH", "precursor": "Ru(EtCp)₂ [bis(ethylcyclopentadienyl)ruthenium]", "inhibitor": "PhPO₃H₂ [phenylphosphonic acid]", "series": ["Selective deposition: Ru(EtCp)₂ [bis(ethylcyclopentadienyl)ruthenium], after each inhibitor, on two surfaces. The first is bare Ru(0001), and the second is methylated amorphous SiO₂ (a model of SiOCH), with 2.8 Si–CH₃ and 1.4 OH per nm²"], "method": "Plane-wave PAW DFT, on periodic slabs. Learned potentials quenched any glass and proposed the poses and paths, and r²SCAN+rVV10 refined the lowest, so it gives the structures, bond lengths and charges. The other functionals' energies are single points on those structures, with hybrids only where the slab has a gap. A lower pose or path may exist, and only a few sorts of first reaction were searched. On a layer those were up to three sorts at what is left of the surface, and one attack on the inhibitor.", "known_errors": "Such calculations failed our test of whether they predict a measured selectivity. A kinetic rule, which we fixed beforehand, turned their energies into a call of growth on one surface, on the other, or with no selectivity. It was right for 22 of 50 published cases (44%), where always saying “no selectivity” is right for 25. Of the 25 selective cases it got 6 and had 3 backwards, and it called 9 of the other 25 selective. Where all the functionals agreed it was right for 19 of 38. On 24 further cases it got 11, as does that same guess. This tests the slabs, the energies and that rule together, and says nothing of any one energy's accuracy. The simpler comparisons of rates that are given here weren't tested themselves, and neither they nor the methods' agreement should be read as a forecast of whether or where a film grows. Each surface is one small, ideal patch, which is taken to stay as it is. A rate is that of the most reactive site that was found, however scarce, so a face with few such sites can seem as reactive as one with many. Steps, grain boundaries, dirt, later reactions, the precursor's decomposition in the gas and the growth of nuclei are left out, so a ratio of first steps' rates isn't a film's selectivity. This method's transition states missed our check against measurements: r²SCAN+rVV10 put 18 of 19, mostly of small molecules on silicon and metals, lower against the gas than experiments do, and was off by 0.38 eV on average (76% of their mean size, or 3.7 decades in a rate at 250 °C), and rev-vdW-DF2 by 0.30 eV (59%). A second check judged r²SCAN+rVV10's mean errors by pass marks that we fixed beforehand. Its measurements are mostly of small molecules, and its desorptions mostly of weakly bound ones, near 200 K. The 55 free-energy barriers to desorption from metals were 22% off, mostly too high, which passes, but is no better than guessing one value for all (rev-vdW-DF2 was 30% off, mostly too low, and misses). Without Au and Ag r²SCAN+rVV10's error is 32%, which would miss. The 31 on bare oxides and graphite were 18% off, which passes (rev-vdW-DF2 was 29% off, and misses). The 20 prefactors of desorption were 1.5 decades off, mostly too high, which only just passes, but is no better than guessing one value for all. The 16 free-energy barriers to a first reaction on metals were 26% off, mostly too low, which misses (rev-vdW-DF2 was 26% off, mostly too low, and misses). The 14 free-energy barriers to a layer's decomposition on metals were 51% off, mostly too high, which misses, and is no better than guessing one value for all (rev-vdW-DF2 was 50% off, and misses). The worst was four times too high, in a perfect layer that left its fragments no free site, and 3 more layers gave no value. The 10 chances that a precursor reacts at a collision were 4.2 decades off, too high in 8, which misses, and is no better than guessing one value for all (rev-vdW-DF2 was 4.0 decades off, too high in 8, and misses). About half of those references are our estimates from the dose that saturates a face, whereas the calculation is for its best site. The 12 chances that H₂ or CH₄ reacts at a collision with a metal were 1.6 decades off, too high in 12, which passes (rev-vdW-DF2 was 1.0 decades off, too high in 10, and passes). The 43 full layers' densities were 27% off, which misses. On metals the outcome was right for 42 of 43 molecules that react on heating, and 18 of 27 that leave whole, which misses. Another 5 of its slowest cases hadn't ended. No rate was checked for a precursor of Mo, Ru or Hf, on a native oxide, or for any precursor on a layer. The SiOCH slab may not be in its lowest form. ", "definitions": "Energies are electronic ones, in eV, with no zero-point term. A binding energy, a top and a reaction energy count from the surface and the molecule apart, and are negative where they lie lower. A reaction's top is its highest saddle, or what stands in for one, and its products may lie higher still. Its barrier is that top above the whole molecule's bound state, as it's given. No barrier was searched between that state and the gas or a path's start, so the desorption barrier is taken as the binding's size. A reaction's values are those of the site where its path was followed, and its product may lie lower at another. A table of the fastest reaction's rates takes each method's own fastest at each temperature. But on a layer each reaction's way in from the gas was followed too, and gives the top where it's the harder step. A layer's loss counts from the intact layer, with any co-reactant apart. It's that of one of the better-held molecules, so a weaker one may go sooner, and the last ones later. A method that has no value for it is given r²SCAN+rVV10's in the fates. Those and the uptakes are a freshly dosed layer's, before any co-reactant. A star marks what is bound to the surface, and ·H a molecule or ligand that has taken up a hydrogen.", "rates": {"about": "Rates are by transition-state theory, from each named method's energies on r²SCAN+rVV10's structures, with a value for each temperature. The spread is the range of the methods' logarithms. rev-vdW-DF2 and optB88-vdW are close kin, so their agreement shows little. Gases are ideal, with their translation, rigid rotation, symmetry number and spin. Calculated vibrations are r²SCAN+rVV10's harmonic ones, of the whole molecule and of the surface's light atoms that it engages. A small imaginary one counts as real, and any under 50 cm⁻¹ is raised to that. Estimated vibrations come from a rule of ours, which turns a gas's rigid motions into soft vibrations and is fitted to calculated ones, so their prefactors are only typical ones. On 919 calculated states, most of them outside that fit, it misses the free energy's thermal part by 12% on average (about 13-fold in a rate at 280 °C), and by far more with bulky ligands, so it's shifted to match a like calculated state where there is one. For a bulky precursor that is bonded or reacting on an insulator's layer, that shift instead comes from fits of ours to how tightly its structure is held, made on about 4,000 calculated states. With each face left out in turn, they miss those states' thermal part by 5% on average (about threefold in a rate at 250 °C). They're less sure in the most crowded states, and at a top that is no saddle. On a conductor's layer the same fits are used, and are less sure, since they were made on insulators. They're corrected there by half of their mean miss on the clean face, for that precursor or else for others. Every site is taken to cover 0.2 nm², to match the calculated one, to ignore its neighbours and to trap each molecule that strikes it while it's empty. Desorption follows from that by detailed balance. “At once” marks a constant over kT/h, about 10¹³ s⁻¹, where this theory fails and no spread is given. A reaction's rate is how fast an unreacted site is converted for good, if that were its only reaction. A product can fall back until its by-product leaves, or until a further step uses it up, which is assumed to take a second. Only the time that a site spends unreacted is counted, so a rate can exceed that step's. A layer's group that leaves as a molecule counts as lost only once it's in the gas. An H atom that splits off an arriving molecule on a metal is assumed not to return. The rate includes the wait for a molecule, so it can't exceed the collisions, and methods that all reach that limit may still differ on the barrier. Tunnelling, other conformers and a weakly bound molecule's free gliding are left out, so the spread isn't the whole error. These are single steps on an ideal face, and not rates of growth.", "celsius": [150, 250, 350], "pressures_Pa": {"precursor": 10, "inhibitor": 100}}, "surfaces": {"Ru(0001)": {"is": "bare Ru(0001)", "work_function_eV": {"r²SCAN+rVV10": 5.15}}, "SiOCH": {"is": "methylated amorphous SiO₂ (a model of SiOCH), with 2.8 Si–CH₃ and 1.4 OH per nm²", "note": "This is one patch of 1.5 nm² of one glass, whose sites differ from each other and from other patches'. It has strained small rings, and hollows about 5 Å deep. Its methyls are all on top, where a real low-k film also has them inside, and often pores.", "slab's_band_edges_from_the_vacuum_eV": {"r²SCAN+rVV10": {"highest_filled": -7.73, "lowest_empty": -1.43}, "HSE06-D3(BJ)": {"highest_filled": -8.57, "lowest_empty": -1.24}}}}, "precursor_on_the_clean_surfaces": {"Ru(0001)": {"cell": "1.01 nm², 64 atoms before the gas, 3×3 k-points and 510 eV", "doubts": ["Some of these results are doubtful; see the notes after them."], "whole_molecule": {"shortest_distances_Å": {"its Ru to the face's Ru": 2.56, "its C to the face's Ru": 2.14}, "its_most_stretched_bond": "Ru–C, by 114%", "bader_charge_of_the_bound_molecule_e": -0.38, "binding_energy_eV": {"r²SCAN+rVV10": -3.15, "rev-vdW-DF2": -2.7, "optB88-vdW": -2.62, "spread": "0.53 eV (17%)"}, "vibrations": "calculated", "desorption": {"log10_prefactor_per_second_at_250_C": 18.1, "log10_rate_constant_per_second": {"r²SCAN+rVV10": [-20.3, -13.0, -8.0], "rev-vdW-DF2": [-15.0, -8.6, -4.3], "optB88-vdW": [-14.0, -7.9, -3.7], "spread": [6.3, 5.1, 4.3]}}}, "fastest_reaction_by_r²SCAN+rVV10_at_250_C": {"equation": "Ru(EtCp)₂ → C₁₄H₁₇Ru* + H*, by C–H scission", "doubts": ["Its top is the highest structure on the lowest way through all that DFT's search calculated, and may be no true saddle.", "Some of these results are doubtful; see the notes after them."], "sort": "scission of one of its C–H bonds", "lengths_at_its_top_Å": {"C–H, parting": 1.44}, "bader_charge_of_the_gas's_atoms_at_its_end_e": -0.59, "reaction_energy_eV": {"r²SCAN+rVV10": -3.94, "rev-vdW-DF2": -3.44, "optB88-vdW": -3.31, "spread": "0.63 eV (16%)"}, "vibrations": "calculated", "log10_prefactor_per_second_at_250_C": 13.0, "notes_on_the_results": {"doubts": ["An approximate top stands in for its transition state, so its rate is rough.", "On its path the molecule comes near its periodic image, so the values include that contact."]}}, "other_reactions": [{"equation": "Ru(EtCp)₂ → Ru(EtCp)* + EtCp*", "no_result": "DFT followed it, but its top, its product or its rate was unsound, so its values are left out. As calculated it wasn't clearly faster than those that are given, though it might be."}], "notes_on_the_results": {"doubts": ["The bound molecule comes within 2.3 Å of its periodic image, so its energy includes that contact.", "The bound molecule has a bond far longer than in the gas (Ru–C, by 114%), so it's only loosely called whole. Its binding, and the barriers that count from it, are those of a molecule that has already opened or partly come apart."]}}, "SiOCH": {"whole_molecule": {"shortest_distances_Å": {"its C to the face's H": 2.1}, "bader_charge_of_the_bound_molecule_e": 0.03, "binding_energy_eV": {"r²SCAN+rVV10": -0.84, "rev-vdW-DF2": -0.77, "optB88-vdW": -1.1, "HSE06-D3(BJ)": -0.97, "ωB97M-V": -0.9, "spread": "0.33 eV (39%)"}, "vibrations": "calculated", "desorption": {"log10_prefactor_per_second_at_250_C": 17.3, "log10_rate_constant_per_second": {"r²SCAN+rVV10": [8.6, 10.3, 11.4], "rev-vdW-DF2": [9.3, 10.9, 11.9], "optB88-vdW": [5.5, 7.8, 9.3], "HSE06-D3(BJ)": [7.0, 9.0, 10.3], "ωB97M-V": [7.8, 9.6, 10.8], "spread": [3.8, 3.1, 2.6]}}}, "fastest_reaction_by_r²SCAN+rVV10_at_250_C": {"equation": "O–H* + Ru(EtCp)₂ → O–Ru(EtCp)* + EtCpH", "doubts": ["Some of these results are doubtful; see the notes after them."], "sort": "exchange of its EtCp with the face's O–H", "lengths_at_its_top_Å": {"O–H, parting": 1.24, "H–C, forming": 1.35, "Ru–O, forming": 2.17}, "reaction_energy_with_the_by_product_in_the_gas_eV": {"r²SCAN+rVV10": 1.98, "rev-vdW-DF2": 1.89, "optB88-vdW": 1.57, "HSE06-D3(BJ)": 1.96, "ωB97M-V": 2.02, "spread": "0.45 eV (23%)"}, "desorption_barrier_of_the_by_product_eV": {"r²SCAN+rVV10": 1.73, "rev-vdW-DF2": 1.62, "optB88-vdW": 1.71, "HSE06-D3(BJ)": 1.57, "ωB97M-V": 1.57, "spread": "0.16 eV (9%)"}, "vibrations": "calculated", "log10_prefactor_per_second_at_250_C": 12.2, "notes_on_the_results": {"doubts": ["A stretch of its way has no located saddle, and a higher one may lie there."]}}}}, "inhibitor_on_the_clean_surfaces": {"Ru(0001)": {"cell": "1.01 nm², 64 atoms before the gas, 3×3 k-points and 540 eV", "whole_molecule": {"shortest_distances_Å": {"its C to the face's Ru": 2.13, "its O to the face's Ru": 2.17}, "its_most_stretched_bond": "C–C, by 5%", "bader_charge_of_the_bound_molecule_e": -0.63, "binding_energy_eV": {"r²SCAN+rVV10": -3.85, "rev-vdW-DF2": -3.3, "optB88-vdW": -3.03, "spread": "0.82 eV (21%)"}, "vibrations": "calculated", "desorption": {"log10_prefactor_per_second_at_250_C": 19.5, "log10_rate_constant_per_second": {"r²SCAN+rVV10": [-26.9, -18.0, -12.0], "rev-vdW-DF2": [-20.4, -12.7, -7.6], "optB88-vdW": [-17.2, -10.2, -5.4], "spread": [9.7, 7.8, 6.6]}}}, "fastest_reaction_by_r²SCAN+rVV10_at_250_C": {"equation": "PhPO₃H₂ → C₆H₆O₃P* + H*, by O–H scission", "sort": "scission of its O–H bond", "lengths_at_its_top_Å": {"O–H, parting": 1.23}, "bader_charge_of_the_gas's_atoms_at_its_end_e": -1.4, "vibrations": "calculated", "log10_prefactor_per_second_at_250_C": 12.6}, "other_reactions": [{"equation": "PhPO₃H₂ → C₆H₆O₃P* + H*, by C–H scission"}]}, "SiOCH": {"whole_molecule": {"shortest_distances_Å": {"its O to the face's H": 1.71, "its H to the face's O": 1.79}, "bader_charge_of_the_bound_molecule_e": -0.01, "binding_energy_eV": {"r²SCAN+rVV10": -1.43, "rev-vdW-DF2": -1.32, "optB88-vdW": -1.62, "HSE06-D3(BJ)": -1.55, "ωB97M-V": -1.46, "spread": "0.30 eV (21%)"}, "vibrations": "calculated", "desorption": {"log10_prefactor_per_second_at_250_C": 19.3, "log10_rate_constant_per_second": {"r²SCAN+rVV10": [3.3, 6.4, 8.4], "rev-vdW-DF2": [4.6, 7.4, 9.3], "optB88-vdW": [1.0, 4.5, 6.8], "HSE06-D3(BJ)": [1.9, 5.2, 7.5], "ωB97M-V": [2.9, 6.0, 8.2], "spread": [3.6, 2.9, 2.5]}}}, "fastest_reaction_by_r²SCAN+rVV10_at_250_C": {"equation": "OH* + PhPO₃H₂ → C₆H₆O₃P* + H₂O", "sort": "condensation of its O–H with the face's O–H group", "lengths_at_its_top_Å": {"O–H, parting": 1.63, "Si–O, parting": 2.16, "H–O, forming": 1.0, "Si–O, forming": 1.68}, "the_same_with_the_product_settled_to_a_lower_form_which_the_rates_do_not_use_eV": {"r²SCAN+rVV10": -0.53, "rev-vdW-DF2": -0.45, "optB88-vdW": -0.63, "HSE06-D3(BJ)": -0.64, "ωB97M-V": -0.6, "spread": "0.19 eV (36%)"}, "vibrations": "calculated", "log10_prefactor_per_second_at_250_C": 12.4}, "other_reactions": [{"equation": "PhPO₃H₂ → C₆H₆O₃P* + H*, by O–H scission, opening one of the face's Si–O bonds", "notes_on_the_results": {"doubts": ["At 250 °C its product mostly falls back.", "A path with a saddle 0.24 eV lower was passed over, for its poorer product or its other stages."]}}]}}, "inhibitor_layers": {"Ru(0001)": {"form": "a layer of PC₆H₆O₃ from PhPO₃H₂, held by C–Ru and O–Ru bonds (PhPO₃H₂ → PC₆H₆O₃* + ½ H₂)", "molecules_in_the_cell": 3, "molecules_per_nm2": 1.9, "height_Å": 4.5, "bonds_to_the_face": {"O–Ru": {"for_each_molecule": 2.0, "mean_Å": 2.13}, "C–Ru": {"for_each_molecule": 4.0, "mean_Å": 2.23}}, "share_of_the_face_hidden_from_above": 0.87, "widest_opening_from_above_Å": 1.6, "widest_opening_with_one_missing_Å": 6.7, "energy_of_adding_the_first_eV": {"r²SCAN+rVV10": -4.53, "rev-vdW-DF2": -3.95, "optB88-vdW": -3.72, "spread": "0.81 eV (18%)"}}, "SiOCH": {"form": "a layer of PC₆H₆O₃ from PhPO₃H₂, held by O–Si bonds, in place of some of the face's OH (PhPO₃H₂ + OH* → PC₆H₆O₃* + H₂O)", "doubts": ["Some of these results are doubtful; see the notes after them."], "molecules_in_the_cell": 1, "molecules_per_nm2": 0.7, "height_Å": 3.5, "bonds_to_the_face": {"O–Si": {"for_each_molecule": 1.0, "mean_Å": 1.63}}, "share_of_the_face_hidden_from_above": 0.3, "widest_opening_from_above_Å": 8.3, "face's_protons_left_in_the_cell": {"O–H": 1}, "energy_of_adding_the_first_eV": {"r²SCAN+rVV10": -0.48, "rev-vdW-DF2": -0.44, "optB88-vdW": -0.62, "HSE06-D3(BJ)": -0.62, "ωB97M-V": -0.56, "spread": "0.18 eV (38%)"}, "loss_by_heat": {"equation": "C₆H₆O₃P* + H* → C₆H₆ + HO₃P*", "doubts": ["Some of these results are doubtful; see the notes after them."], "reaction_energy_with_the_by_product_in_the_gas_eV": {"r²SCAN+rVV10": 2.1, "rev-vdW-DF2": 1.67, "optB88-vdW": 1.73, "HSE06-D3(BJ)": 2.21, "ωB97M-V": 2.15, "spread": "0.54 eV (26%)"}, "vibrations": "calculated and estimated", "log10_rate_per_molecule_per_second": {"r²SCAN+rVV10": [-25.0, -17.6, -12.6], "rev-vdW-DF2": [-22.5, -15.7, -11.0], "optB88-vdW": [-23.2, -16.2, -11.4], "HSE06-D3(BJ)": [-27.9, -20.0, -14.6], "ωB97M-V": [-28.0, -20.0, -14.7], "spread": [5.5, 4.3, 3.7]}, "notes_on_the_results": {"doubts": ["A stretch of its way has no located saddle, and a higher one may lie there.", "Its top has no imaginary vibration among the atoms that were moved, so it's very flat, or needs more of the face to move.", "Bonds other than its own changed too, and the energies include that."]}}, "notes_on_the_results": {"doubts": ["The layer that we call full hides 30% of the face, not counting the face's own groups, and has an opening 8.3 Å wide. Molecules in another form might fill that."]}}}, "precursor_on_a_layer_with_one_molecule_missing": {"Ru(0001)": {"cell": "1.57 nm², with 132 atoms in the slab and its layer, 2×2 k-points and a cutoff of 540 eV", "not_searched": ["No further reaction was searched, since in the learned potential the precursor reacts freely with the face itself."], "whole_molecule": {"shortest_distances_Å": {"its Ru to the face's Ru": 2.48}, "height_of_its_Ru_above_the_undisturbed_layer's_highest_heavy_atom_Å": -2.2, "bader_charge_of_the_bound_molecule_e": -0.17, "binding_energy_eV": {"r²SCAN+rVV10": -1.44, "rev-vdW-DF2": -1.06, "optB88-vdW": -1.3, "spread": "0.38 eV (26%)"}, "vibrations": "estimated", "desorption": {"log10_prefactor_per_second_at_250_C": 17.7, "log10_rate_constant_per_second": {"r²SCAN+rVV10": [0.6, 3.9, 6.1], "rev-vdW-DF2": [5.0, 7.5, 9.1], "optB88-vdW": [2.3, 5.2, 7.2], "spread": [4.4, 3.6, 3.0]}}}, "fastest_reaction_by_r²SCAN+rVV10_at_250_C": {"equation": "Ru(EtCp)₂ → C₁₄H₁₇Ru* + H*, by C–H scission", "sort": "scission of one of its C–H bonds", "lengths_at_its_top_Å": {"C–H, parting": 1.45}, "reaction_energy_eV": {"r²SCAN+rVV10": -2.12, "rev-vdW-DF2": -1.7, "optB88-vdW": -1.86, "spread": "0.42 eV (20%)"}, "vibrations": "estimated", "log10_prefactor_per_second_at_250_C": 12.3}}, "SiOCH": "The cell holds one molecule, so this is the clean surface."}, "comparison": {"about": "These are calculated steps on ideal slabs, and no forecast of whether or where a film grows, even where the methods agree. A rule that we built on such steps called 22 of 50 published cases of selective deposition rightly (44%), where always saying “no selectivity” gets 25. What follows comes from the same states as the rates above. The precursor's uptake is how often an empty site gains it for at least a second. Where the bound molecule stays that long, every collision is assumed to count, less any that a calculated saddle before that state turns back. Otherwise it's the collisions times the chance of its likeliest reaction that leaves its central atom there. It has a range where a product can fall back or carry that atom off, or where the whole molecule, if it ignored its neighbours, would fill most sites but leaves within a second, as the further step that uses that state up takes a second or no time. Where r²SCAN+rVV10 has a by-product leave within that second, its calculated exit is the further step, and gives no range. By our own criterion the inhibitor stays where a lone molecule takes the layer's form within 100 s at 100 Pa, and then can't return to the gas within a second. A form that loses an H to a metal, or an acidic one to a bare metallic nitride's N or a metal's adsorbed O (whose hop to the metal is assumed), stays instead unless it's over 0.2 eV uphill in free energy, with that H adsorbed or gone as H₂ at 0.1 Pa, and always where we lack the H's energy. The layer is then taken to be complete, unless heat removes one of its molecules, or takes one over the top of a scission on a metal (other than a β hydrogen's), within a second, which may only thin it, and the precursor then has no rate. Nor has it where a form that wouldn't last crosses such a top, or loses one of two fragments other than H, sooner than it returns to the gas. Otherwise, where no form stays the surface is taken to be clean, though a few molecules may still break there, and where only another form does, whose layer wasn't calculated, the precursor has no rate. A layer is full by our own cut-off on what a further molecule gains, and a missing molecule's site is as it was before the inhibitor came. Further bonds, cross-links and reactions of a molecule's leftover ligands are left out, and only a few sorts of loss were searched. A form that has given off a by-product is assumed not to return, though on a hydroxylated oxide it might, by taking a neighbouring OH's proton.", "the_inhibitor's_fate": {"Ru(0001)": {"note": "These leave out its decomposition, which has no calculated rate.", "r²SCAN+rVV10": ["stays unless it decomposes", "stays unless it decomposes", "stays unless it decomposes"], "rev-vdW-DF2": ["stays unless it decomposes", "stays unless it decomposes", "stays unless it decomposes"], "optB88-vdW": ["stays unless it decomposes", "stays unless it decomposes", "stays unless it decomposes"]}, "SiOCH": {"r²SCAN+rVV10": ["stays", "stays", "stays"], "rev-vdW-DF2": ["stays", "stays", "stays"], "optB88-vdW": ["stays", "stays", "stays"], "HSE06-D3(BJ)": ["stays", "stays", "stays"], "ωB97M-V": ["stays", "stays", "stays"]}}, "log10_of_the_precursor's_uptake_on_Ru(0001)_over_that_on_SiOCH": {"without the inhibitor": {"r²SCAN+rVV10": ["18.8 to 22.8", 18.6, 15.6], "rev-vdW-DF2": ["19.1 to 22.0", 17.8, 15.0], "optB88-vdW": ["14.4 to 18.1", 14.7, 12.4], "spread": [4.7, 3.9, 3.2]}}, "at_250_C": {"the inhibitor": "By r²SCAN+rVV10, on Ru(0001) the inhibitor stays unless it decomposes, and on SiOCH it stays. On Ru(0001) one more molecule would still lower the free energy, by about 0.5 eV, so a real layer may be denser, and may block better. On Ru(0001) no rate is given for the layer's loss by heat or H₂. On SiOCH the layer that we call full hides only 30% of the face, not counting any groups of the face's own. On SiOCH no rate is given for the layer's loss by H₂. The film's own surface is like Ru(0001), so in this model further doses of the inhibitor would fare on the film as they do there.", "without the inhibitor": "By r²SCAN+rVV10, on Ru(0001) the precursor binds by 3.2 eV and stays, and is assumed to be taken up at every collision, which is an upper limit, as any barrier on its way in is left out. On Ru(0001) its bound state already has a bond far longer than in the gas, and so is partly reacted. On SiOCH the precursor is taken up by reacting (O–H* + Ru(EtCp)₂ → O–Ru(EtCp)* + EtCpH), at under 10^-10 s⁻¹. On SiOCH part of that reaction's way has no calculated top, so the rate may be too high. Its calculated uptake is at least tenfold faster on Ru(0001) by all 3 methods."}}, "run_times": {"about": "Measured hours of all the calculations that this pair draws on, most of which other records share. A card is a GPU.", "programs": ["dft", "dft", "PET-MAD-S 1.6.0", "dft-python", "simple-dftd3 1.7"], "r²SCAN+rVV10": {"core_hours": 1874.04, "card_hours": 0.3}, "rev-vdW-DF2": {"core_hours": 177.06}, "optB88-vdW": {"core_hours": 179.08}, "HSE06-D3(BJ)": {"core_hours": 40.48, "card_hours": 0.03}, "ωB97M-V": {"core_hours": 126.07, "card_hours": 0.09}, "searches, and other runs": {"core_hours": 618.78, "card_hours": 0.27}}}